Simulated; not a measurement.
{"formula": "Zr6TiSb2", "space_group": "P-62m", "property": "relaxed structure and formation energy", "method": {"name": "r²SCAN", "program": "dft", "known_error": "On compounds other than oxides and halides in our tests, it missed measured formation enthalpies by 0.06 eV per atom and volumes by 1.6% on average. Its competing phases and elements may have used any of our builds. Put on one zero, their energies agreed within 0.13 meV per atom in nine of ten, but about one magnetic run in fifty ended in another state."}, "notes": ["A learned potential took the relaxation's first steps, and DFT finished it. No distortion of lower symmetry was looked for, except any that an order of spins or orbitals brings, so the crystal may be unstable against one.", "The values with spin–orbit coupling rest on a further run, with no atom moved. All the others leave it out.", "The hull is built from a list of measured and predicted phases of these elements, in the same method. Most of those were relaxed by a learned potential and then loosely by DFT, which in a few left the potential's cell as it was.", "In our tests the cohesive energies of 22 transition metals missed by 0.4 eV per atom on average, and a compound carries its elements' errors in proportion.", "The states at the Fermi level are averaged over about 0.1 eV.", "A label such as Zr1 counts that element's sites, in the structure's order.", "The formation energy is relative to ω-Zr (lower in r²SCAN than its usual form), ω-Ti (lower in r²SCAN than its usual form) and rhombohedral Sb.", "Our list of phases has no other structure of this formula, so none was compared."], "values": {"formation_energy_eV_per_atom": -0.487, "energy_above_hull_meV_per_atom": 26, "cohesive_energy_eV_per_atom": 5.37, "band_gap_eV": 0.0, "states_at_fermi_level_per_eV_per_atom": 0.5, "unenhanced_sommerfeld_coefficient_mJ_per_K2_per_mol_of_atoms": 1.18, "density_g_per_cm3": 6.91, "volume_Å3_per_atom": 22.39, "magnetic_order": "none", "formation_energy_with_spin_orbit_eV_per_atom": -0.487, "band_gap_with_spin_orbit_eV": 0.0, "states_at_fermi_level_with_spin_orbit_per_eV_per_atom": 0.51, "dimensions_of_bonding": 3, "is_polar": false, "nearest_neighbours_Å": {"Zr–Ti": 2.71, "Zr–Sb": 2.98}, "neighbours": {"Zr1": "4 Sb at 3.05 Å, 1 Ti at 3.12 Å and 6 Zr at 3.35 Å", "Zr2": "2 Ti at 2.71 Å, 2 Sb at 2.98 Å and 8 Zr (2 at 3.27 and 6 at 3.35 Å)", "Ti": "9 Zr (6 at 2.71 and 3 at 3.12 Å) [tricapped trigonal prism]", "Sb": "9 Zr (3 at 2.98 and 6 at 3.05 Å)"}, "shortest_distances_of_other_pairs_Å": {"Ti–Ti": 3.9, "Sb–Sb": 3.9}, "lowest_mixture_of_other_formulas": [{"formula": "Zr3Sb", "space_group": "I-4", "share_of_atoms": 0.889, "formation_energy_eV_per_atom": -0.577, "structure_is_from": "the Materials Project"}, {"formula": "Ti", "share_of_atoms": 0.111}], "energy_above_that_mixture_meV_per_atom": 26}, "structure": {"cell": {"a": 7.726, "c": 3.898}, "sites": [["Zr", "3f", 0.4035, 0, 0], ["Zr", "3g", 0.7557, 0, 0.5], ["Ti", "1a", 0, 0, 0], ["Sb", "2d", "1/3", "2/3", 0.5]], "relaxed_in": "r²SCAN", "before_relaxation": {"source": "a calculated one from the Open Quantum Materials Database", "space_group": "P-62m", "cell": {"a": 7.765, "c": 3.856}, "sites": [["Zr", "3f", 0.4025, 0, 0], ["Zr", "3g", 0.7539, 0, 0.5], ["Ti", "1a", 0, 0, 0], ["Sb", "2d", "1/3", "2/3", 0.5]]}}, "notes_on_the_results": {"notes": ["The relaxed crystal is itself among the listed phases, one from OQMD.", "No lower state came from starting with parallel or opposed spins."]}, "run_times": {"relaxation_and_ground_state": ["The learned potential PET-MAD, first guess at the structure, which DFT may not use (9 atoms): 11 s on 4 vCPUs (AMD EPYC).", "r²SCAN single point, 9 runs (9 atoms): from 14 s (225 k-points, light settings) to 28 s (637 k-points) on 4 vCPUs (AMD EPYC), summing to 3.0 min.", "r²SCAN single point, 3 runs (18 atoms, spin-polarised, light settings): from 16 s (5×5×5 k-mesh) to 42 s (180 k-points) on 16 vCPUs (AMD EPYC), summing to 95 s.", "r²SCAN relaxation (9 atoms, 250 k-points, 6 steps): 34 s on 4 vCPUs (AMD EPYC).", "r²SCAN single point with band energies (9 atoms, 250 k-points, bands at 128 k-points): 13 s on 16 vCPUs (AMD EPYC).", "r²SCAN single point with density of states (9 atoms, 128 k-points, 1,024-point k-mesh for the density of states): 27 s on 4 vCPUs (AMD EPYC).", "r²SCAN+SOC single point with density of states (9 atoms, 128 k-points, 1,024-point k-mesh for the density of states): 25 s on 16 vCPUs (AMD EPYC).", "Together these used 52 vCPU-minutes."]}}